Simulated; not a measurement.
{"formula": "KNiBr4", "space_group": "P-1", "property": "relaxed structure and formation energy", "method": {"name": "r²SCAN+U+rVV10 (U = 2.4 eV on Ni)", "program": "dft", "known_error": "On oxides and halides with a U in our tests, it missed measured formation enthalpies by 0.03 eV per atom and volumes by 2% on average. Its competing phases and elements may have used any of our builds. Put on one zero, their energies agreed within 0.13 meV per atom in nine of ten, but about one magnetic run in fifty ended in another state."}, "notes": ["DFT took every step of the relaxation. No distortion of lower symmetry was looked for, except any that an order of spins or orbitals brings, so the crystal may be unstable against one.", "The hull is built from a list of measured and predicted phases of these elements, in the same method. Most of those were relaxed by a learned potential and then loosely by DFT, which in a few left the potential's cell as it was.", "The energies of the metals with a U, and of O₂, F₂ and Cl₂, each have a shift that is fitted to measured formation enthalpies.", "A label such as Br1 counts that element's sites, in the structure's order.", "The formation energy is relative to bcc K, Ni's fitted energy and solid Br₂.", "Our list of phases has no other structure of this formula, so none was compared.", "r²SCAN+U+rVV10 can choose the wrong magnetic order, or give one to a crystal that really has none.", "With a U, an order of the d orbitals can distort a crystal far more than it really does."], "caution": "Some of these results are doubtful; see the notes after them.", "values": {"formation_energy_eV_per_atom": -0.885, "energy_above_hull_meV_per_atom": 123, "band_gap_eV": 0.0, "states_at_fermi_level_per_eV_per_atom": 0.26, "unenhanced_sommerfeld_coefficient_mJ_per_K2_per_mol_of_atoms": 0.62, "density_g_per_cm3": 4.15, "volume_Å3_per_atom": 27.84, "magnetic_order": "ferromagnetic", "kind_of_order_is_decided_in_this_method": false, "net_moment_μB_per_formula_unit": 1.0, "dimensions_of_bonding": 3, "is_polar": false, "nearest_neighbours_Å": {"Ni–Br": 2.44, "K–Br": 3.24}, "neighbours": {"K": "10 Br at 3.24 to 3.97 Å [1 more Br at 4.14 Å]", "Ni": "6 Br at 2.44 to 2.60 Å [NiBr₆ octahedron, angles 85 to 95°]", "Br1": "2 Ni at 2.46 and 2.51 Å (92° apart) and 2 K at 3.43 and 3.74 Å", "Br2": "1 Ni at 2.60 Å, 1 Br at 2.98 Å (Ni–Br–Br 146°) and 3 K (1 at 3.37, 1 at 3.62 and 1 at 3.74 Å)", "Br3": "1 Ni at 2.44 Å and 3 K (2 at 3.36 and 1 at 3.53 Å)", "Br4": "2 Ni at 2.44 and 2.57 Å (93° apart) and 2 K at 3.24 and 3.97 Å"}, "shortest_distances_of_other_pairs_Å": {"Ni–Ni": 3.57}, "lowest_mixture_of_other_formulas": [{"formula": "NiBr2", "space_group": "R-3m", "share_of_atoms": 0.5, "formation_energy_eV_per_atom": -0.666, "structure_is_from": "the Materials Project"}, {"formula": "KBr3", "space_group": "Pnma", "share_of_atoms": 0.333, "formation_energy_eV_per_atom": -1.036, "structure_is_by_analogy": true}, {"formula": "KBr", "space_group": "Fm-3m", "share_of_atoms": 0.167, "formation_energy_eV_per_atom": -1.979, "structure_is_from": "the Materials Project"}], "energy_above_that_mixture_meV_per_atom": 123}, "structure": {"cell": {"a": 6.1, "b": 7.472, "c": 8.186, "alpha": 104.36, "beta": 95.94, "gamma": 109.29}, "sites": [["K", "2i", 0.2131, 0.1583, 0.3726], ["Ni", "2i", 0.3012, 0.5939, 0.1119], ["Br", "2i", 0.0219, 0.7424, 0.0219], ["Br", "2i", 0.1712, 0.6042, 0.4056], ["Br", "2i", 0.4111, 0.073, 0.7336], ["Br", "2i", 0.4394, 0.5789, 0.8249]], "relaxed_in": "r²SCAN+U+rVV10 (U = 2.4 eV on Ni)", "before_relaxation": {"source": "a calculated one from the Alexandria database", "space_group": "C2/c", "cell": {"a": 9.295, "b": 15.009, "c": 6.501, "beta": 91.31}, "sites": [["K", "4e", 0, 0.2373, 0.25], ["Ni", "4e", 0, 0.5597, 0.25], ["Br", "8f", 0.1455, 0.4435, 0.4373], ["Br", "8f", 0.1678, 0.3237, 0.8719]]}}, "notes_on_the_results": {"notes": ["The states at the Fermi level are averaged over about 0.1 eV. Its bands overlap so little that this average may be what gives it most of them, so they and the Sommerfeld coefficient are only rough.", "The crystal's relaxation began in space group C2/c with 12 atoms in the primitive cell, and didn't keep that symmetry.", "Through its 6 Br, Ni shares edges with 2 Ni. That count leaves out K.", "Started from a learned potential's guess instead, DFT relaxes the crystal into another form, which isn't clearly lower.", "The magnetic order is undecided, since the lowest states are too close to rank with confidence.", "Occupations of the d shells' natural orbitals, out of 1 for each spin, with U = 2.4 eV on Ni: Ni, majority 1.00 × 3, 0.98, 0.95 and minority 1.00 × 3, 0.27, 0.23.", "The electrons with a U may settle in several states, and this is the lowest that a search found in this cell. The orbitals with a U have less symmetry than the starting structure, and the atoms were free to follow.", "It has no gap, as the valence and conduction bands overlap, by at least 0.07 eV.", "The crystal comes out as a metal with its U, which suits insulators: a U favours moments, and an order of charges or orbitals that would open a gap can be missed."]}, "run_times": {"relaxation_and_ground_state": ["The learned potential PET-OMat, first guess at the structure, which DFT may not use (12 atoms): 8 s on 4 vCPUs (AMD EPYC).", "r²SCAN+U+rVV10 single point, 8 runs (12 atoms): from 7 s (80 k-points, light settings) to 11 s (24 k-points, spin-polarised) on 4 vCPUs (AMD EPYC), summing to 69 s.", "r²SCAN+U+rVV10 single point, 75 runs: from 5 s (12 atoms, 80 k-points, spin-polarised, light settings) to 56 s (48 atoms, 24 k-points, spin-polarised, light settings) on 16 vCPUs, summing to 18 min.", "r²SCAN+U+rVV10 search for the lowest filling of the orbitals, 4 runs (12 atoms, spin-polarised, light settings): from 15 s (12 k-points) to 22 s (8 k-points) on 4 vCPUs (AMD EPYC), summing to 75 s.", "r²SCAN+U+rVV10 search for the lowest filling of the orbitals (24 atoms, 6 k-points, spin-polarised, light settings): 17 s on 16 vCPUs (AMD EPYC).", "r²SCAN+U+rVV10 relaxation, 16 runs (spin-polarised): from 6 s (12 atoms, 24 k-points, 2 steps) to 3.9 min (24 atoms, 24 k-points, 28 steps) on 16 vCPUs, summing to 13 min.", "r²SCAN+U+rVV10 single point with band energies, 3 runs (12 atoms, 288 k-points, spin-polarised): from 37 s (bands at 403 k-points) to 47 s (bands at 59 k-points) on 16 vCPUs, summing to 2.2 min.", "Together these used 9.0 vCPU-hours."]}}